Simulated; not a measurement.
{"formula": "KNiTc2O8", "space_group": "C2/m", "property": "magnetic ground state among collinear orders", "method": {"name": "r²SCAN+U (U = 2.4 eV on Ni)", "program": "dft", "known_error": "On oxides and halides with a U in our tests, it told rightly whether a magnet has a net moment or is an antiferromagnet in 158 of 184, missed measured ordered moments by 0.3 μB on average, and gave an order to 10 of 11 that really have none. Its competing phases and elements may have used any of our builds. Put on one zero, their energies agreed within 0.13 meV per atom in nine of ten, but about one magnetic run in fifty ended in another state."}, "notes": ["The moments are spins alone, and a site's is that within a sphere whose radius is about 0.4 of its atom's shortest bond.", "With a U, an order of the d orbitals can distort a crystal far more than it really does."], "caution": "Some of these results are doubtful; see the notes after them.", "values": {"magnetic_order": "ferromagnetic", "kind_of_order_is_decided_in_this_method": false, "net_moment_μB_per_formula_unit": 1.0, "magnetisation_T": 0.061, "site_moments_μB": {"Ni": 1.61, "Tc": -0.18}, "spin_polarisation_at_fermi_level_percent": -100, "whole_band_gap_of_the_insulating_spin_eV": 3.06, "list_of_orders": [{"order": "parallel spins", "energy_meV_per_magnetic_atom": 0}, {"order": "spins opposed in none of the Ni–Ni pairs at 5.22 Å and all at 7.72 Å", "energy_meV_per_magnetic_atom": 1.5}, {"order": "spins opposed in all of the Ni–Ni pairs at 5.22 Å and all at 7.72 Å", "energy_meV_per_magnetic_atom": 23}, {"order": "spins opposed in half of the Ni–Ni pairs at 5.22 Å and all at 7.72 Å", "energy_meV_per_magnetic_atom": 64}]}, "structure": {"cell": {"a": 8.738, "b": 5.716, "c": 7.72, "beta": 96.17}, "sites": [["K", "2a", 0, 0, 0], ["Ni", "2c", 0, 0, 0.5], ["Tc", "4i", 0.3802, 0, 0.7111], ["O", "4i", 0.229, 0, 0.5461], ["O", "4i", 0.3099, 0, 0.91], ["O", "8j", 0.0082, 0.2491, 0.3099]], "relaxed_in": "r²SCAN+U (U = 2.4 eV on Ni)", "starting_structure": "a calculated one from the Alexandria database"}, "ground_state": {"method": "r²SCAN+U", "program": "dft", "energy_above_hull_meV_per_atom": 65}, "notes_on_the_results": {"notes": ["By their coarse meshes of k-points, the list's energies can be several meV off.", "The polarisation is averaged over about 0.1 eV, and is negative since it favours the minority spin.", "The crystal's relaxation moved far from the starting structure.", "The crystal's relaxation began in space group P-3m1 with 12 atoms in the primitive cell, and didn't keep that symmetry.", "The magnetic order is undecided, since the lowest states are too close to rank with confidence. One of them has opposed spins and no net moment, and the values are for another. The pairs that O bridges at over 140° are Ni–O–Tc at 3.54 Å (143°), all opposed.", "This is the lowest state found from 22 collinear starts. The list's distances and energies, per Ni, are from rougher runs with fewer k-points, on one structure close to the final one. With the two compared states relaxed and with the full k-points, the best other state lies 1.3 meV per Ni higher.", "The starting structure's symmetry leaves electrons in a partly filled degenerate level, so strains that split it were tried too, and led to this state.", "The electrons with a U may settle in several states, and this is the lowest that a search found in this cell. The orbitals with a U have less symmetry than the starting structure, and the atoms were free to follow.", "The ground state's Fermi level lies about 0.3 eV above a gap of about 2.5 eV, with 1 electron between them for every 12 atoms. It is a half-metal, with its gap in the majority spin.", "The crystal comes out as a metal with its U, which suits insulators: a U favours moments, and an order of charges or orbitals that would open a gap can be missed."]}}